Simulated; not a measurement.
{"formula": "SrMgGe", "space_group": "Pnma", "property": "pair of antisites", "of": {"defect": "Mg and Sr on each other's sites", "charge": 0}, "method": {"name": "r²SCAN supercell, relaxed in a fixed cell", "program": "dft", "known_error": "It wasn't checked against measurement; in our tests larger cells changed it by up to 0.52 eV, and may change it by more where the two atoms aren't neighbours or leave their sites."}, "notes": ["Two nearby atoms of unlike elements, from among Ge, Mg and Sr, were exchanged in a supercell of 72 atoms that repeats every 11.6 Å, and all atoms were relaxed in the fixed cell.", "Only the neutral defect was calculated, though in a crystal with a gap a charged one may cost less.", "The remaining notes are on the crystal's structure and ground state.", "A real form can lie above another if it is made at high pressure or temperature. DFT can also misrank two forms, as r²SCAN puts rutile above anatase, and hcp Co above bcc."], "caution": "The crystal's structure or ground state is in some doubt; see the notes after the results.", "values": {"energy_to_exchange_two_nearby_atoms_eV": 1.61}, "structure": {"cell": {"a": 7.842, "b": 4.605, "c": 8.567}, "sites": [["Sr", "4c", 0.0151, 0.25, 0.1834], ["Mg", "4c", 0.1413, 0.25, 0.5629], ["Ge", "4c", 0.2803, 0.25, 0.8914]], "relaxed_in": "r²SCAN", "starting_structure": "a calculated one from the Materials Project"}, "ground_state": {"method": "r²SCAN", "program": "dft", "energy_above_hull_meV_per_atom": 11, "magnetic_order": "none"}, "notes_on_the_results": {"notes": ["The cheapest pair that stays exchanged is Mg–Sr (3.40 Å), whose exchange takes 1.61 eV.", "The mean distance to the atoms that were nearest to each site goes from 2.87 to 3.05 Å with Sr on Mg's site (4 Ge) and from 3.37 to 3.43 Å with Mg on Sr's site (1 Sr, 3 Mg and 5 Ge, which end at 2.83 to 4.08 Å). Those atoms are each site's nearest before the swap, and needn't be so afterwards. The distances that shorten by 0.4 Å or more, to under 3.6 Å, are 2 Ge–Mg from 3.29 to 2.86 Å and 1 Mg–Mg from 3.69 to 3.15 Å. One Mg atom moves by 0.6 Å.", "The crystal's gap in r²SCAN is 0.31 eV, and the swap leaves no level deep in it, and no free electrons or holes.", "A learned potential (PET-OMat) gave DFT its first guesses, and found no other low minimum by pushing the atoms around this pair, leaving aside any in which it goes back. Also relaxed: Mg–Sr (3.61 Å), 0.09 eV higher; Mg–Sr (3.69 Å), 0.14 eV higher; Ge–Mg (2.80 Å), 1.38 eV higher; Ge–Mg (2.86 Å), 1.55 eV higher; Ge–Sr (4.08 Å), 5.63 eV higher. Ge–Sr (3.32 Å) and Ge–Sr (3.25 Å) don't count, since on relaxing one of the two atoms goes back to its own site. A further pair was relaxed only with that potential, which puts Ge–Mg (3.02 Å) higher, though it can misrank them.", "The remaining notes are on the crystal's structure and ground state.", "The crystal lies 11 meV per atom above another structure of this formula, one built by analogy with a form of BaMgGe, in space group P4/nmm.", "In r²SCAN, a gap as narrow as this crystal's is often half the real one, or less."]}, "run_times": {"this_property": ["The learned potential PET-OMat, relaxations of a supercell with an antisite pair, 2 runs (72 atoms): 50 s (1 defect position) and 64 s (8 defect positions) on 16 vCPUs.", "r²SCAN relaxation in a fixed cell, 14 runs (72 atoms, 8 k-points): from 32 s (5 steps) to 4.6 min (spin-polarised, 4 steps) on 16 vCPUs, summing to 26 min.", "r²SCAN single point, 20 runs (72 atoms): from 47 s to 3.8 min (both of those: 8 k-points, spin-polarised) on 16 vCPUs, summing to 35 min.", "r²SCAN single point, 2 runs (12 atoms): 7 s (48 k-points) and 15 s (192 k-points) on 4 vCPUs (AMD EPYC).", "Together these used 17 vCPU-hours.", "Its runs, timed or not, include those on the perfect crystal."]}}